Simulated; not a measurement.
{"formula": "Na3PaPu3Te8", "space_group": "R-3m", "property": "relaxed structure and formation energy", "method": {"name": "r²SCAN+rVV10", "program": "dft", "known_error": "On compounds of Pa to Cm in our tests, with or without rVV10, it missed over 50 measured formation enthalpies by 0.07 to 0.08 eV per atom and 147 volumes by 2.2% on average."}, "notes": ["A learned potential took the relaxation's first steps, and DFT finished it. No distortion of lower symmetry was looked for, except any that an order of spins or orbitals brings, so the crystal may be unstable against one.", "The values with spin–orbit coupling rest on a further run, with no atom moved and the spins started along c. All the others leave it out. With Pa to Cm we haven't tested the coupling's effect on the formation energy against measurement, and it can differ much between functionals and between programs.", "The hull is built from a list of measured and predicted phases of these elements, in the same method. Most of those were relaxed by a learned potential and then loosely by DFT, which in a few left the potential's cell as it was.", "In our tests the cohesive energies of Th to Cm missed by up to 1 eV per atom.", "The density takes Pu's mass number as 244.", "A label such as Te1 counts that element's sites, in the structure's order.", "The formation energy is relative to bcc Na, tetragonal Pa, distorted δ-Pu (not its usual form, antiferromagnetic in r²SCAN+rVV10, unlike the real metal) and trigonal Te.", "Our list of phases has no other structure of this formula, so none was compared.", "Few compounds of Pa have been made, so a missing competing phase is likelier than usual.", "A partly filled 5f shell has several states in r²SCAN, and a calculation can end in one that is up to 0.1 eV per atom above the lowest, with another gap and another ranking of the magnetic orders.", "The moments on protactinium and plutonium are the spins alone, without the orbital moment, which opposes the spin and is usually as large or larger. The real moments on protactinium and plutonium, and their order, may be quite different, or they may vanish. With five 5f electrons plutonium's real moment is about 1 μB at most, and with six it is zero, so a larger spin here doesn't mean a larger real moment.", "Protactinium and plutonium have no stable isotopes, so this crystal is radioactive.", "Its gap is called direct or indirect in the zone of the magnetic cell, which is twice as large as the crystal's primitive cell and folds its bands.", "r²SCAN+rVV10 can choose the wrong magnetic order, or give one to a crystal that really has none."], "caution": "Some of these results are doubtful; see the notes after them.", "structure": {"cell": {"a": 8.992, "c": 22.039}, "sites": [["Na", "9d", 0.5, 0, 0.5], ["Pa", "3a", 0, 0, 0], ["Pu", "9e", 0.5, 0, 0], ["Te", "6c", 0, 0, 0.2536], ["Te", "18h", 0.1643, 0.8357, 0.0792]], "relaxed_in": "r²SCAN+rVV10", "before_relaxation": {"source": "a calculated one from the Alexandria database", "space_group": "R-3m", "cell": {"a": 8.968, "c": 22.541}, "sites": [["Na", "9d", 0.5, 0, 0.5], ["Pa", "3a", 0, 0, 0], ["Pu", "9e", 0.5, 0, 0], ["Te", "6c", 0, 0, 0.2555], ["Te", "18h", 0.1623, 0.8377, 0.0767]]}}, "values": {"formation_energy_eV_per_atom": -1.293, "energy_above_hull_meV_per_atom": 9, "cohesive_energy_eV_per_atom": 4.05, "band_gap_eV": 0.25, "gap_is_direct": false, "least_direct_gap_eV": 0.27, "density_g_per_cm3": 6.63, "volume_Å3_per_atom": 34.3, "magnetic_order": "antiferromagnetic", "kind_of_order_is_decided_in_this_method": false, "net_moment_μB_per_formula_unit": 0.0, "formation_energy_with_spin_orbit_eV_per_atom": -1.271, "band_gap_with_spin_orbit_eV": 0.2, "dimensions_of_bonding": 3, "is_polar": false, "nearest_neighbours_Å": {"Pa–Te": 3.1, "Pu–Te": 3.13, "Na–Te": 3.22}, "neighbours": {"Na": "6 Te (4 at 3.22 and 2 at 3.23 Å) [NaTe₆ octahedron]", "Pa": "6 Te at 3.10 Å [PaTe₆ octahedron]", "Pu": "6 Te (2 at 3.13 and 4 at 3.14 Å) [PuTe₆ octahedron]", "Te1": "3 Pu at 3.13 Å and 3 Na at 3.23 Å", "Te2": "1 Pa at 3.10 Å, 2 Pu at 3.14 Å and 2 Na at 3.22 Å"}, "lowest_mixture_of_other_formulas": [{"formula": "Na2PaTe3", "space_group": "C2/m", "share_of_atoms": 0.4, "formation_energy_eV_per_atom": -1.164, "structure_is_from": "Alexandria"}, {"formula": "Pu2Te3", "space_group": "Pnma", "share_of_atoms": 0.333, "formation_energy_eV_per_atom": -1.416, "structure_is_by_analogy": true}, {"formula": "NaPuTe2", "space_group": "R-3m", "share_of_atoms": 0.267, "formation_energy_eV_per_atom": -1.364, "structure_is_from": "Alexandria"}], "energy_above_that_mixture_meV_per_atom": 9}, "notes_on_the_results": {"notes": ["Through its 6 Te, Na shares edges with 4 Na, 2 Pa and 4 Pu, and corners with 6 Pu. Through its 6 Te, Pa shares edges with 6 Na and 6 Pu. Through its 6 Te, Pu shares edges with 4 Na, 2 Pa and 4 Pu, and corners with 6 Na.", "The magnetic order is undecided, since the lowest states are too close to rank with confidence.", "Spin–orbit coupling changes the gap by at most a third, and on average narrows the direct gaps by under a third of the least one, so the bands are taken not to be inverted by it. Its band edges weren't searched for again with spin–orbit coupling, so its gap with that may be too wide.", "In r²SCAN+rVV10, a gap as narrow as this crystal's is often half the real one, or less."]}, "run_times": {"relaxation_and_ground_state": ["The learned potential PET-OMat, first guess at the structure, which DFT may not use (15 atoms): 7 s on 4 vCPUs (Intel Xeon).", "r²SCAN+rVV10 single point (15 atoms, 25 k-points, spin-polarised): 2.8 min on 4 vCPUs (Intel Xeon).", "r²SCAN+rVV10 single point, 17 runs (spin-polarised): from 47 s (15 atoms, 4×4×4 k-mesh, light settings) to 7.2 min (60 atoms, 16 k-points, light settings) on 16 vCPUs (Intel Xeon), summing to 48 min.", "r²SCAN+rVV10 relaxation (15 atoms, 50 k-points, spin-polarised, 6 steps): 4.7 min on 16 vCPUs (Intel Xeon).", "r²SCAN+rVV10 single point with band energies, 3 runs (30 atoms, spin-polarised): from 1.7 min (16 k-points, bands at 7 k-points) to 4.7 min (49 k-points, bands at 27 k-points) on 16 vCPUs, summing to 10 min.", "r²SCAN+rVV10+SOC single point with band energies (30 atoms, 16 k-points, bands at 7 k-points): 60 min on 16 vCPUs (Intel Xeon).", "Together these used 33 vCPU-hours."]}}